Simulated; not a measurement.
{"material": "amorphous Si₀.₉Hf₀.₁O₂ on monolayer WS₂", "family": "amorphous insulators on monolayer channels", "design": {"channel": "WS2", "host": "Si", "guest": "Hf", "share": 0.1, "nitrogen": 0}, "what": "one periodic stack of amorphous Si₀.₉Hf₀.₁O₂ and monolayer WS₂, with two interfaces", "formula": "Hf4W12H8O86S24Si37", "method": "A stack is periodic, with one perfect trigonal prismatic sheet of 12 formula units between the two faces of a film of the insulator. The film was melted and quenched alone by the learned potential PET-MAD, with every mass set to 25 u, and four hydrogens on each face, which extra anions balance (two H₂O in an oxide). Restraints kept it within 21 Å, the anions apart, and each hydrogen on an anion near its face. That potential, with D3's dispersion, laid the sheet on the film and set the stack's height. Then r²SCAN+rVV10 relaxed its atoms for up to about eight steps at Γ, and r²SCAN at one other k-point lined up the sheet and the film's middle by the potentials at their atoms. The insulator's edges are medians over 6 cells of the glass alone, which PET-MAD quenched and r²SCAN relaxed. They are from PBE0 with 1/ε∞ of exact exchange, in one snapshot of PET-MAD's zero-point and 300 K vibrations. The sheet is cut from the 2H crystal, as r²SCAN+rVV10 relaxes that. Its edges are the free sheet's in HSE06, each moved as spin–orbit coupling moves r²SCAN's. The code is our DFT code, but for the crystal, the spin–orbit shifts and the glass's ε∞, which are VASP's.", "check_against_measurements": {"summary": "This method failed its check, against 20 barriers for holes by photoemission on MoS₂ and WS₂ of one or more layers. A change of insulator was 1.31 eV off (root mean square), where 0.5 was allowed and predicting no change gives 1.28. The values were 1.0 eV off, and the worst, one each of TiO₂ and ZnO, 2.5 eV. Three changes of channel on silica were 0.95 eV off, against 0.57. Six conduction edges by internal photoemission were from 0.4 eV too low to 1.4 eV too high. These figures are from before hydrogen was tethered to the anions in the melt. The channel's gap, which the barrier for electrons subtracts, is unchecked, as are the density, the permittivity and the bonds.", "properties": {}}, "caveats": ["The barriers rest on the dipoles of the film's faces, which the potential and the assumed amount of hydrogen set, and the standard errors leave that out. The potential feels no long-range field, and nothing keeps a film unpolarised. So a stack's barriers are for the film's middle, between faces whose own can differ by 2 eV. An insulator that is grown on a sheet may meet it quite differently, and its screening of the sheet's gap isn't included.", "A stack has a gap if r²SCAN gives it over 0.3 eV at its one k-point. The others are averaged in, and the mean is unsound if they are the majority.", "By our own rule, a cell is partly crystallised if its cations' strongest Bragg peak is over half a perfect crystal's. Glassy ones have 0.15 to 0.4 of it, and some lie between.", "The hybrid's gaps of these glasses can miss those of real films by about 2 eV either way. Silica's is 9.9 eV against a measured 8.9 (Afanas'ev and Stesmans, 2000).", "The quick quench leaves defects in some films, such as molecules of water, or silicon with under four anions."], "against_photoemission": "This very pair wasn't compared. In the check's SiO₂ on monolayer WS₂, the barrier for holes is 0.97 eV above one group's measured value. In the check's SiO₂ on multilayer WS₂, the insulator's conduction edge over the channel's valence edge is 0.59 eV above one group's measured value, and the barrier for holes is 0.85 eV above one group's measured value. This design may miss by another amount.", "this_stack": {"electron_barrier_ev": 2.126, "hole_barrier_ev": 4.916, "r2scan_gap_at_one_k_point_ev": 2.459}, "mean_of_all_stacks": {"electron_barrier_ev": 2.865, "hole_barrier_ev": 4.177, "percent_with_a_gap": 87.5}, "partly_crystallised": false, "strongest_bragg_peak_of_the_cations": 0.296, "closest_pair_across_without_hydrogen": {"atoms": "S–O", "angstrom": 2.91}, "hydrogens_on_no_anion": 0, "oxygens_with_two_or_more_hydrogens": 1, "silicons_with_under_four_anions": 0, "quench_ps": 13.8, "structure_from_learned_potential": {"lattice_angstrom": [[10.97, 0.0, 0.0], [-5.485, 9.5, 0.0], [0.0, 0.0, 26.735]], "sites_fractional": [["W", 0.1921, 0.6923, 0.061], ["S", 0.8608, 0.358, 0.0028], ["S", 0.8567, 0.3572, 0.1185], ["W", 0.3585, 0.0251, 0.0601], ["S", 0.0261, 0.6916, 0.0022], ["S", 0.0242, 0.6946, 0.1178], ["W", 0.1913, 0.1917, 0.0601], ["S", 0.8579, 0.858, 0.0009], ["S", 0.858, 0.8592, 0.1176], ["W", 0.3583, 0.5248, 0.0608], ["S", 0.0252, 0.1928, 0.0018], ["S", 0.0241, 0.1903, 0.1189], ["W", 0.5248, 0.8581, 0.0605], ["S", 0.1912, 0.5247, 0.0028], ["S", 0.1913, 0.5253, 0.1194], ["W", 0.5251, 0.3584, 0.0598], ["S", 0.1927, 0.0258, 0.0015], ["S", 0.1913, 0.025, 0.1184], ["W", 0.6916, 0.6918, 0.0597], ["S", 0.3583, 0.3589, 0.0018], ["S", 0.3588, 0.3582, 0.1186], ["W", 0.8579, 0.025, 0.0597], ["S", 0.5236, 0.6908, 0.002], ["S", 0.5257, 0.6916, 0.1188], ["W", 0.6914, 0.191, 0.0599], ["S", 0.3577, 0.8575, 0.0023], ["S", 0.3584, 0.8594, 0.1192], ["W", 0.8584, 0.5247, 0.0601], ["S", 0.5252, 0.1917, 0.0015], ["S", 0.5254, 0.1924, 0.1183], ["W", 0.025, 0.8599, 0.0596], ["S", 0.6921, 0.5248, 0.0015], ["S", 0.6921, 0.5258, 0.1179], ["W", 0.0249, 0.3575, 0.0611], ["S", 0.6905, 0.0245, 0.0015], ["S", 0.692, 0.0256, 0.1186], ["O", 0.9429, 0.5296, 0.2069], ["O", 0.2873, 0.6715, 0.8364], ["Si", 0.9434, 0.6021, 0.3567], ["Si", 0.9338, 0.6316, 0.5191], ["Si", 0.9307, 0.1872, 0.6885], ["Si", 0.6416, 0.3271, 0.8624], ["O", 0.4653, 0.956, 0.4169], ["O", 0.4631, 0.3155, 0.7506], ["O", 0.6786, 0.2488, 0.6392], ["Si", 0.3701, 0.8231, 0.3798], ["Si", 0.21, 0.7096, 0.6842], ["Si", 0.2919, 0.8992, 0.2828], ["O", 0.2051, 0.2367, 0.7701], ["Si", 0.3688, 0.0383, 0.6862], ["O", 0.3226, 0.0619, 0.2848], ["O", 0.5178, 0.5156, 0.4996], ["Si", 0.6466, 0.5518, 0.4612], ["O", 0.328, 0.1108, 0.8174], ["Si", 0.1816, 0.3044, 0.3512], ["Si", 0.2917, 0.1258, 0.3346], ["O", 0.936, 0.53, 0.5636], ["O", 0.3535, 0.9998, 0.5487], ["O", 0.1837, 0.5163, 0.4866], ["Si", 0.2005, 0.3707, 0.7469], ["O", 0.3471, 0.4846, 0.7206], ["O", 0.8399, 0.5822, 0.3107], ["O", 0.2414, 0.6063, 0.2542], ["O", 0.7624, 0.3778, 0.9073], ["O", 0.932, 0.1747, 0.6262], ["O", 0.804, 0.1964, 0.7144], ["O", 0.9112, 0.2849, 0.4398], ["O", 0.784, 0.5612, 0.4887], ["O", 0.9265, 0.0355, 0.6951], ["O", 0.4479, 0.6483, 0.5739], ["O", 0.3559, 0.9643, 0.8907], ["O", 0.6364, 0.8059, 0.2696], ["Si", 0.5179, 0.2531, 0.4209], ["O", 0.2103, 0.4554, 0.3316], ["Si", 0.5906, 0.4248, 0.715], ["O", 0.6756, 0.5112, 0.2322], ["O", 0.4377, 0.1851, 0.4727], ["O", 0.5212, 0.3624, 0.8792], ["O", 0.0563, 0.6081, 0.6588], ["O", 0.141, 0.8051, 0.2554], ["O", 0.5528, 0.7228, 0.6675], ["Si", 0.5482, 0.2699, 0.6209], ["O", 0.5894, 0.4217, 0.4211], ["O", 0.8743, 0.4914, 0.4031], ["O", 0.4725, 0.7903, 0.346], ["O", 0.6703, 0.0362, 0.3094], ["Si", 0.0721, 0.5702, 0.5995], ["O", 0.0819, 0.3192, 0.7034], ["O", 0.8488, 0.8911, 0.6076], ["Si", 0.169, 0.5063, 0.845], ["O", 0.1906, 0.7274, 0.5795], ["O", 0.593, 0.0821, 0.5044], ["O", 0.1431, 0.0197, 0.3617], ["O", 0.8502, 0.7893, 0.228], ["O", 0.7071, 0.3756, 0.7243], ["Hf", 0.1684, 0.3016, 0.5894], ["O", 0.4645, 0.8719, 0.5993], ["O", 0.3484, 0.7884, 0.5039], ["O", 0.6137, 0.5798, 0.7292], ["O", 0.7631, 0.4457, 0.8244], ["O", 0.0006, 0.3673, 0.2645], ["O", 0.2664, 0.0616, 0.7234], ["O", 0.9884, 0.7552, 0.3801], ["Si", 0.1253, 0.5017, 0.2941], ["Si", 0.7707, 0.8651, 0.4513], ["Si", 0.315, 0.1809, 0.7656], ["O", 0.2236, 0.6986, 0.7443], ["O", 0.6562, 0.2151, 0.422], ["O", 0.6717, 0.6342, 0.5758], ["O", 0.4122, 0.9203, 0.7975], ["Si", 0.8818, 0.5018, 0.8698], ["Si", 0.552, 0.8799, 0.2949], ["O", 0.3783, 0.3947, 0.5815], ["Si", 0.4989, 0.6325, 0.7201], ["O", 0.8772, 0.0392, 0.2487], ["O", 0.939, 0.6633, 0.8869], ["O", 0.5535, 0.2706, 0.5603], ["Si", 0.4501, 0.7291, 0.6245], ["O", 0.0689, 0.6778, 0.4826], ["O", 0.9165, 0.9336, 0.4195], ["Si", 0.8108, 0.8787, 0.266], ["O", 0.5764, 0.1652, 0.8446], ["Si", 0.9805, 0.8976, 0.3693], ["O", 0.2151, 0.3148, 0.4106], ["Si", 0.8081, 0.7856, 0.5604], ["O", 0.4783, 0.7298, 0.7621], ["Hf", 0.8754, 0.1789, 0.2969], ["Hf", 0.9315, 0.6705, 0.247], ["O", 0.1204, 0.1108, 0.6184], ["Si", 0.341, 0.8481, 0.5588], ["O", 0.2792, 0.8751, 0.672], ["Si", 0.9586, 0.0341, 0.6345], ["Si", 0.4164, 0.0355, 0.8367], ["O", 0.1149, 0.4506, 0.5956], ["O", 0.8236, 0.2891, 0.3443], ["O", 0.1003, 0.23, 0.5235], ["Si", 0.6804, 0.2281, 0.6994], ["O", 0.5598, 0.4012, 0.6543], ["O", 0.6824, 0.6995, 0.4337], ["O", 0.3063, 0.656, 0.6569], ["O", 0.2212, 0.4327, 0.8855], ["O", 0.4246, 0.1787, 0.3733], ["O", 0.703, 0.9688, 0.4413], ["O", 0.2814, 0.8638, 0.3425], ["O", 0.9418, 0.7675, 0.5468], ["O", 0.1502, 0.4313, 0.7918], ["O", 0.8798, 0.875, 0.3214], ["O", 0.781, 0.8595, 0.5118], ["O", 0.428, 0.8899, 0.2621], ["O", 0.5241, 0.0944, 0.7129], ["Hf", 0.0981, 0.3252, 0.4633], ["O", 0.2845, 0.265, 0.3201], ["Si", 0.8276, 0.3265, 0.4006], ["Si", 0.5042, 0.5416, 0.5589], ["O", 0.0657, 0.5832, 0.3291], ["O", 0.4007, 0.1341, 0.6371], ["Si", 0.3537, 0.7559, 0.7844], ["Si", 0.6082, 0.0419, 0.4475], ["O", 0.2589, 0.6966, 0.4146], ["O", 0.0175, 0.1877, 0.3433], ["O", 0.0207, 0.4912, 0.8617], ["Si", 0.4834, 0.1353, 0.523], ["Si", 0.2127, 0.6709, 0.4728], ["H", 0.6353, 0.572, 0.2316], ["H", 0.9484, 0.4507, 0.2213], ["H", 0.2112, 0.6488, 0.2293], ["H", 0.6483, 0.464, 0.2642], ["H", 0.4254, 0.3026, 0.8685], ["H", 0.8693, 0.686, 0.8981], ["H", 0.2818, 0.8673, 0.8913], ["H", 0.2174, 0.4518, 0.9205]]}, "structure_after_r2scan": {"lattice_angstrom": [[10.97, 0.0, 0.0], [-5.485, 9.5, 0.0], [0.0, 0.0, 26.735]], "sites_fractional": [["W", 0.2753, 0.7249, 0.0585], ["S", 0.9424, 0.3909, 0.9995], ["S", 0.941, 0.3903, 0.1161], ["W", 0.4409, 0.0573, 0.0589], ["S", 0.1097, 0.7253, 0.9995], ["S", 0.1081, 0.7247, 0.1166], ["W", 0.2744, 0.2243, 0.0587], ["S", 0.9418, 0.8915, 0.9992], ["S", 0.9416, 0.8915, 0.1166], ["W", 0.4419, 0.558, 0.0584], ["S", 0.1086, 0.2242, 0.9995], ["S", 0.1073, 0.224, 0.1172], ["W", 0.608, 0.8911, 0.0585], ["S", 0.2752, 0.5579, 0.9998], ["S", 0.2746, 0.5574, 0.1171], ["W", 0.6077, 0.3908, 0.0581], ["S", 0.2753, 0.0587, 0.9999], ["S", 0.2739, 0.0572, 0.1175], ["W", 0.7747, 0.7251, 0.0579], ["S", 0.4407, 0.3907, 0.9997], ["S", 0.4419, 0.3915, 0.1171], ["W", 0.9414, 0.058, 0.0581], ["S", 0.6076, 0.7247, 0.9995], ["S", 0.6087, 0.7245, 0.1172], ["W", 0.7743, 0.2241, 0.0578], ["S", 0.4418, 0.8914, 0.0], ["S", 0.4415, 0.8907, 0.1175], ["W", 0.9419, 0.5579, 0.0578], ["S", 0.6055, 0.2223, 0.9999], ["S", 0.6087, 0.2249, 0.1171], ["W", 0.1084, 0.8915, 0.0581], ["S", 0.7742, 0.5579, 0.9994], ["S", 0.7751, 0.5587, 0.116], ["W", 0.1081, 0.3905, 0.0583], ["S", 0.7742, 0.0572, 0.9994], ["S", 0.7751, 0.0584, 0.1169], ["O", 0.9376, 0.544, 0.2044], ["O", 0.2797, 0.6695, 0.8375], ["Si", 0.9073, 0.5888, 0.3572], ["Si", 0.9054, 0.6202, 0.5207], ["Si", 0.9116, 0.1784, 0.6904], ["Si", 0.6519, 0.324, 0.8609], ["O", 0.4324, 0.9445, 0.4184], ["O", 0.4464, 0.3095, 0.7483], ["O", 0.6591, 0.2401, 0.6398], ["Si", 0.3378, 0.8121, 0.3807], ["Si", 0.1898, 0.7038, 0.686], ["Si", 0.2556, 0.8881, 0.2848], ["O", 0.1918, 0.2307, 0.7715], ["Si", 0.3505, 0.0317, 0.6879], ["O", 0.2933, 0.0532, 0.2867], ["O", 0.4895, 0.503, 0.5015], ["Si", 0.6178, 0.5398, 0.4627], ["O", 0.325, 0.1113, 0.8185], ["Si", 0.1452, 0.2919, 0.3509], ["Si", 0.2582, 0.115, 0.3358], ["O", 0.909, 0.5219, 0.5663], ["O", 0.3254, 0.9907, 0.5509], ["O", 0.1574, 0.5054, 0.4884], ["Si", 0.1878, 0.3637, 0.7471], ["O", 0.3311, 0.4749, 0.7182], ["O", 0.805, 0.5664, 0.3107], ["O", 0.2003, 0.5954, 0.2544], ["O", 0.7648, 0.3654, 0.9081], ["O", 0.9115, 0.1673, 0.628], ["O", 0.786, 0.1903, 0.7156], ["O", 0.8786, 0.2785, 0.4452], ["O", 0.7544, 0.5486, 0.491], ["O", 0.9043, 0.0253, 0.6961], ["O", 0.4205, 0.6391, 0.5738], ["O", 0.3576, 0.9673, 0.8915], ["O", 0.6006, 0.7972, 0.2701], ["Si", 0.485, 0.2408, 0.4225], ["O", 0.1736, 0.4422, 0.3309], ["Si", 0.575, 0.4208, 0.7141], ["O", 0.6566, 0.4852, 0.2292], ["O", 0.4071, 0.1741, 0.4747], ["O", 0.5408, 0.3771, 0.8707], ["O", 0.035, 0.6024, 0.6612], ["O", 0.1005, 0.7983, 0.2606], ["O", 0.532, 0.7152, 0.6663], ["Si", 0.5296, 0.2628, 0.6216], ["O", 0.5581, 0.4095, 0.4229], ["O", 0.8368, 0.4793, 0.4043], ["O", 0.4415, 0.7823, 0.3467], ["O", 0.6334, 0.0297, 0.3084], ["Si", 0.0465, 0.5624, 0.6018], ["O", 0.0643, 0.3082, 0.7051], ["O", 0.8259, 0.8848, 0.6076], ["Si", 0.1755, 0.5012, 0.8465], ["O", 0.1641, 0.719, 0.5812], ["O", 0.5628, 0.0697, 0.5054], ["O", 0.1082, 0.0065, 0.3615], ["O", 0.8103, 0.7752, 0.2275], ["O", 0.691, 0.3711, 0.7243], ["Hf", 0.144, 0.2939, 0.5915], ["O", 0.4399, 0.8635, 0.5994], ["O", 0.3193, 0.7787, 0.5051], ["O", 0.5984, 0.5757, 0.7285], ["O", 0.7832, 0.4376, 0.8248], ["O", 0.9589, 0.3578, 0.2651], ["O", 0.2488, 0.0527, 0.7261], ["O", 0.951, 0.7418, 0.3807], ["Si", 0.0866, 0.4896, 0.2946], ["Si", 0.7398, 0.854, 0.4516], ["Si", 0.3029, 0.1759, 0.7672], ["O", 0.2077, 0.6956, 0.7458], ["O", 0.6231, 0.2027, 0.4233], ["O", 0.6463, 0.6279, 0.5766], ["O", 0.4021, 0.917, 0.7973], ["Si", 0.8922, 0.4888, 0.8733], ["Si", 0.5169, 0.8715, 0.2949], ["O", 0.3546, 0.3875, 0.5847], ["Si", 0.481, 0.6249, 0.719], ["O", 0.8435, 0.0273, 0.2495], ["O", 0.9536, 0.6516, 0.8894], ["O", 0.5304, 0.2609, 0.5611], ["Si", 0.4259, 0.7208, 0.6246], ["O", 0.0393, 0.6634, 0.484], ["O", 0.8835, 0.923, 0.419], ["Si", 0.7735, 0.8657, 0.2658], ["O", 0.5755, 0.1611, 0.8428], ["Si", 0.9454, 0.8846, 0.3686], ["O", 0.1763, 0.3027, 0.4109], ["Si", 0.7829, 0.7784, 0.5606], ["O", 0.4606, 0.7217, 0.761], ["Hf", 0.8402, 0.1681, 0.2963], ["Hf", 0.895, 0.6606, 0.2476], ["O", 0.0988, 0.1028, 0.6198], ["Si", 0.3138, 0.839, 0.5601], ["O", 0.2609, 0.8691, 0.6726], ["Si", 0.9367, 0.0253, 0.6355], ["Si", 0.4129, 0.0347, 0.8369], ["O", 0.0895, 0.4427, 0.5978], ["O", 0.7983, 0.2742, 0.3487], ["O", 0.077, 0.2235, 0.5258], ["Si", 0.6625, 0.222, 0.7002], ["O", 0.5463, 0.3983, 0.6533], ["O", 0.6524, 0.6873, 0.4355], ["O", 0.2845, 0.6489, 0.6582], ["O", 0.2485, 0.4331, 0.8799], ["O", 0.3884, 0.1658, 0.3758], ["O", 0.6704, 0.9563, 0.4421], ["O", 0.2474, 0.853, 0.3448], ["O", 0.9157, 0.7587, 0.547], ["O", 0.1462, 0.4326, 0.7915], ["O", 0.8427, 0.8593, 0.3212], ["O", 0.7548, 0.852, 0.5122], ["O", 0.3895, 0.8769, 0.2632], ["O", 0.5069, 0.0877, 0.7138], ["Hf", 0.0664, 0.314, 0.4653], ["O", 0.2529, 0.2552, 0.3219], ["Si", 0.7964, 0.3163, 0.4038], ["Si", 0.4785, 0.5327, 0.5603], ["O", 0.0323, 0.5702, 0.3326], ["O", 0.382, 0.1296, 0.6394], ["Si", 0.34, 0.7519, 0.785], ["Si", 0.5761, 0.0301, 0.4482], ["O", 0.2299, 0.6844, 0.416], ["O", 0.9833, 0.1725, 0.3417], ["O", 0.0278, 0.4705, 0.8697], ["Si", 0.4553, 0.1247, 0.5244], ["Si", 0.1845, 0.6592, 0.474], ["H", 0.6092, 0.5182, 0.2073], ["H", 0.921, 0.4526, 0.2156], ["H", 0.1601, 0.617, 0.226], ["H", 0.6063, 0.463, 0.2606], ["H", 0.4414, 0.3137, 0.8738], ["H", 0.8877, 0.6836, 0.8952], ["H", 0.2779, 0.874, 0.8947], ["H", 0.2663, 0.4591, 0.9148]]}, "definitions": "The barrier for holes is the channel's valence edge less the insulator's, and that for electrons is the insulator's conduction edge less the channel's. By our own rule, the glass's valence edge passes over one filled level for every 20 anions, which in oxides usually puts it 0.2 to 0.7 eV under the highest, and with nitrogen can put it further. Its conduction edge passes over up to as many empty levels that are spread over fewer than ten atoms.", "run_times": ["r²SCAN and HSE06 on the channel in our DFT code, 2 runs (3 to 12 atoms): 22 to 28 s each on 16 vCPUs (AMD EPYC, Intel Xeon).", "melt, quench and vibrations of the glass with PET-MAD, 6 runs (114 atoms): 2,569 to 2,647 s each on 4 vCPUs (AMD EPYC).", "r²SCAN relaxation of the glass in our DFT code, 6 runs (114 atoms): 123 to 323 s each on 16 vCPUs (AMD EPYC, Intel Xeon).", "levels of the glass in our DFT code, once with HSE06 and twice with dielectric-dependent PBE0, 6 runs (114 atoms): 223 to 369 s each on 16 vCPUs (AMD EPYC, Intel Xeon).", "melt and quench of the film with PET-MAD, 16 runs (135 atoms): 1,842 to 2,416 s each on 4 vCPUs (AMD EPYC).", "relaxation of the sheet on the film with PET-MAD and D3, 16 runs (171 atoms): 439 to 982 s each on 4 vCPUs (AMD EPYC).", "r²SCAN+rVV10 relaxation of the stack in our DFT code, 16 runs (171 atoms): 60 to 138 s each on 16 vCPUs (AMD EPYC, Intel Xeon)."]}